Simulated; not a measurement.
{"formula": "Ba5In2Bi", "space_group": "I4/mcm", "property": "surface energy and work function", "of": {"face": "(1 1 2)", "termination": "half a plane of Ba, with Ba at 0.74 Å beneath it as cut"}, "method": {"name": "r²SCAN on a slab", "program": "dft"}, "notes": ["The cut leaves half of one plane on each side, and a face that ends in a whole plane can have very different values.", "The slab is bare and stoichiometric. A learned potential (PET-OMat) chose its cut and starting positions, from which r²SCAN relaxed it.", "The values leave out spin–orbit coupling."], "caution": "Some of these results are doubtful; see the notes after them.", "structure": {"cell": {"a": 9.303, "c": 16.476}, "sites": [["Ba", "4c", 0, 0, 0], ["Ba", "16l", 0.1768, 0.6768, 0.1451], ["In", "8h", 0.3889, 0.8889, 0], ["Bi", "4a", 0, 0, 0.25]], "relaxed_in": "r²SCAN", "starting_structure": "a calculated one from the Alexandria database", "slab": {"atoms": 48, "thickness_A": 15.4, "surface_cell": {"a": 10.54, "b": 13.16, "gamma": 90.0}}}, "values": {"surface_energy_J_per_m2": null, "work_function_eV": null}, "ground_state": {"method": "r²SCAN", "program": "dft", "energy_above_hull_meV_per_atom": 7, "magnetic_order": "ferromagnetic", "kind_of_order_is_decided_in_this_method": false}, "notes_on_the_results": {"notes": ["More than 3.5 Å below the face, neighbouring atoms move 0.5 Å against each other as the slab relaxes, so it may no longer be a piece of this crystal. So its figures are unreliable, and none is given as a value.", "The cut breaks 8.7 Ba–Ba (3.96 to 4.65 Å), 7.2 Ba–In (3.64 to 3.76 Å) and 4.3 Ba–Bi (3.84 to 4.12 Å) bonds per nm², for the two new faces together.", "The remaining notes are on the crystal's structure and ground state.", "The magnetic order is undecided, since the lowest states are too close to rank with confidence. DFT often gives a metal weak moments that the real one lacks, so this one's may not be real."], "on_the_method": {"known_error": "None applies, since it gives no value."}}, "run_times": {"this_property": ["The learned potential PET-OMat, first guess at the structure, which DFT may not use (16 atoms): 10 s on 4 vCPUs (AMD EPYC).", "The learned potential PET-OMat, screening and relaxations of candidate slabs, 3 runs (at most 96 atoms): from 60 s (1 face) to 6.5 min (14 faces) on 16 vCPUs (AMD EPYC), summing to 9.1 min.", "r²SCAN relaxation in a fixed cell, 6 runs (spin-polarised, cell with vacuum): from 1.8 min (32 atoms, 16 k-points, 5 steps) to 53 min (48 atoms, 12 k-points, 23 steps) on 16 vCPUs (Intel Xeon), summing to 1.7 h.", "r²SCAN single point, 10 runs (spin-polarised): from 1.9 min (32 atoms, 36 k-points, cell with vacuum) to 21 min (64 atoms, 24 k-points, cell with vacuum) on 16 vCPUs (Intel Xeon), summing to 90 min.", "Together these used 54 vCPU-hours.", "These runs were for 6 cuts of its faces together."]}}